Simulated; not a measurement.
{"formula": "LaCo2Cu", "space_group": "R3m", "property": "magnetic ground state among collinear orders", "method": {"name": "r²SCAN", "program": "dft", "known_error": "On metals of V to Ni other than oxides and halides in our tests, it told rightly whether a magnet has a net moment or is an antiferromagnet in 82 of 96, made strong magnets' net moments 14% too large on average, and gave moments to 13 of 22 that have no magnetic order. Its competing phases and elements may have used any of our builds. Put on one zero, their energies agreed within 0.13 meV per atom in nine of ten, but about one magnetic run in fifty ended in another state."}, "notes": ["The moments are spins alone, and a site's is that within a sphere whose radius is about 0.4 of its atom's shortest bond.", "A label such as Co1 counts that element's sites, in the structure's order.", "r²SCAN puts the magnetic metals Cr, Fe and Co too low in energy beside many of their compounds, so one that has been made can seem unstable, most of all where that element is among its competing phases.", "Plain r²SCAN's moments in the antiferromagnetic metals that we tested were about right where the measured ones are large, but 1 to 2 μB too high where those are about 2 μB or less. Plain r²SCAN also gives moments, small or large, to many metals that have no magnetic order."], "caution": "Some of these results are doubtful; see the notes after them.", "values": {"magnetic_order": "antiferromagnetic", "kind_of_order_is_decided_in_this_method": true, "net_moment_μB_per_formula_unit": 0.0, "site_moments_μB": {"La": [0.07, -0.07], "Co1": [1.67, -1.67], "Co2": [1.85, -1.85]}, "list_of_orders": [{"order": "the ground state's order (spins opposed in none of the Co1–Co2 pairs at 2.34 Å, none at 4.68 Å and all at 4.92 Å)", "energy_meV_per_magnetic_atom": -1.9}, {"order": "parallel spins", "energy_meV_per_magnetic_atom": 0}, {"order": "spins opposed in 1/3 of the Co1–Co2 pairs at 2.34 Å, all at 4.68 Å and none at 4.92 Å", "energy_meV_per_magnetic_atom": 165}, {"order": "spins opposed in 1/3 of the Co1–Co2 pairs at 2.34 Å, all at 4.68 Å and all at 4.92 Å", "energy_meV_per_magnetic_atom": 169}, {"order": "spins opposed in all of the Co1–Co2 pairs at 2.34 Å, all at 4.68 Å and all at 4.92 Å (0.5 to 1.2 μB on Co)", "energy_meV_per_magnetic_atom": 381}]}, "structure": {"cell": {"a": 4.072, "c": 15.093}, "sites": [["La", "3a", 0, 0, 0], ["Co", "3a", 0, 0, 0.193], ["Co", "3a", 0, 0, 0.5116], ["Cu", "3a", 0, 0, 0.8035]], "relaxed_in": "r²SCAN", "starting_structure": "a calculated one from the Alexandria database"}, "ground_state": {"method": "r²SCAN", "program": "dft", "energy_above_hull_meV_per_atom": 70}, "notes_on_the_results": {"notes": ["By their coarse meshes of k-points, the list's energies can be several meV off.", "Spins are parallel out to 4.71 Å, and opposed in all of the Co1–Co2 pairs at 4.81 Å and in all of the Co1–Co1 pairs at 5.55 Å. The spins form alternating (001) layers, 5.0 Å apart.", "This is the lowest state found from 11 collinear starts. The list's distances and energies, per Co, are from rougher runs with fewer k-points, on the structure relaxed from parallel spins. With the two compared states relaxed and with the full k-points, this state lies 6.7 meV per Co below parallel spins. The list leaves out further states, from +179 up."]}}